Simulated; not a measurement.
{"property": "hyperfine couplings of a paramagnetic defect, as ESR and ENDOR would see them", "host": "zinc-blende GaAs", "formula": "GaAs", "defect": "O on a site of As next to Si on a site of As", "symbol": "O_As–Si_As", "charge": -1, "spin_S": "1/2", "method": "Every coupling is calculated by DFT, and not measured, in the plane-wave PAW program VASP 6.6.1 (a patched build), with the tensors as in Szász, Hornos, Marsman and Gali (Phys. Rev. B 88, 075202). Each is under its method's name: the screened hybrid HSE06; DD-PBE0, an unscreened hybrid with a share of 1/ε∞ = 0.086 of exact exchange (with ε∞ from r²SCAN in our DFT code); the meta-GGA r²SCAN; or the GGA PBEsol. With less exact exchange a trapped carrier tends to spread further. The cell has 216 sites, on r²SCAN's lattice from our DFT code, with one mean-value k-point, a cutoff of 400 eV and the PAW files As_GW, Ga_GW, O and Si_GW. The starting structure and the spin came from an earlier search over sites, shapes and spins, in r²SCAN and HSE06 in our DFT code. HSE06 relaxed it at that spin, aiming at forces under 0.05 eV/Å. Each method was then made self-consistent at that one structure and spin, from HSE06's orbitals. To show the one k-point's error, which is probably smaller in the hybrids, PBEsol was also run on a 2×2×2 Monkhorst–Pack mesh. The contact term includes VASP's perturbative term for the core's polarisation at O, which VASP finds with a GGA's potential in every method. It leaves out the frozen core's polarisation at As, Ga and Si. No quadrupole coupling is given for Ga, as the field gradient there depends too much on the PAW file or on spin–orbit coupling. The calculation is scalar-relativistic, with no spin–orbit coupling, and so has no g shift and no orbital term. It has no vibrations either. Nuclear spins, moments and abundances are from EasySpin's table, after Stone (IAEA INDC(NDS)-0658 and 0650).", "lab_check": "For nuclei other than transition-metal guests' own, the method passed its check against 73 measured couplings of 45 centres: HSE06's median error in a coupling's size was 7%, with 65 within 30%. DD-PBE0's was 7%, r²SCAN's 10% and PBEsol's 19%. HSE06's median error in 16 measured quadrupole couplings' sizes was 8%, and 58 of 71 centres had the point group of their source's model. Signs weren't checked, and many of the measured values were read from abstracts or from others' tables. Another 8 measured centres have no finished calculation.", "known_error": "In tests in HSE06 on a few centres, the largest coupling of the atom with the most spin changed by up to 7% in a cell twice as large (5 centres, in SiC, AlN, Si₃N₄ and HfO₂), by up to 3% with a higher cutoff and finer grids (9 centres), and by under 1% when relaxed further (10). In the first two of those tests, weaker couplings changed by up to 11% and 6%. All of those were at the Γ point. For five more centres in smaller cells of InGaZnO₄, In₂O₃ and ZnO, three of them at a mean-value point, the higher cutoff and finer grids changed none by over 4%. In narrower gaps the spin reaches further, and the errors are larger: for Se⁺ in Si, in PBEsol, 512 sites on a mesh changed the nearest Si's coupling by about 20%, and a weaker one by over a factor of two. Each PAW file was tested on a few small radicals or free ions, against all-electron X2C in PySCF in the same functional, with the coupling's operator by our own code. Each isotope below has VASP's error in a for the worst test with s-like spin, and for the worst with pure p or d spin, whose a comes from polarisation alone, where there was such a test. Those errors are percentages of the all-electron HSE06 value, and a positive one lies on the side away from zero. With p or d spin, much of r²SCAN's and PBEsol's difference from HSE06 in a is this error in the core's treatment, so b and the atoms' spins compare the functionals more fairly. The field gradients weren't tested in that way. Quadrupole couplings of B, Zn, Ga, Ge and In may be somewhat off. Searching 61 defects again, with three times the random moves, found a lower state at 7 of their 183 stable charges (4%).", "definitions": "Couplings are for H = S·A·I, with the state's whole spin S, and include the sign of the isotope's magnetic moment. The isotropic part a is the contact term. The axial part b is half of the dipolar principal value of largest size, so an axial tensor has a + 2b along its axis and a − b across it. At g = 2, 28.0 MHz splits a line by 1 mT. Vzz is the electric field gradient's principal value of largest size, and η is |Vxx − Vyy|/|Vzz|. In the methods other than HSE06, b and Vzz are from the principal values whose axes lie nearest to HSE06's. An atom's spin is the net spin, in electrons, of all the space that is nearer to it than to any other atom, so a vacancy's is shared among its neighbours. The parts by angular momentum are those within its PAW sphere, which misses much of a diffuse orbital and can take in some of a neighbour's. Places are in Å from the defect's middle. They and the axes are in the Cartesian frame of the primitive cell below. A small v is a vacancy.", "notes": ["In the search this charge was never the lowest, at any Fermi level in the gap, so it would be seen only out of equilibrium, as after light or irradiation."], "structure_in_HSE06": {"in_words": "One O lies 0.62 Å from a 4-fold site of As, with 3 Ga at 1.98 to 2.04 Å. One Si lies on a 4-fold site of As, with 4 Ga at 2.37 to 2.42 Å. Those two atoms are 3.92 Å apart.", "atoms_as_element_x_y_z_spin": ["O 1.55 1.19 -0.18 0.08", "Si -1.55 -1.19 0.18 0.01", "Ga 2.47 2.66 -1.14 0.02", "Ga 2.47 0.23 1.31 0.02", "Ga 0.01 0.19 -1.06 0.02", "Ga -0.29 -2.67 1.54 0.00", "Ga -3.02 0.10 1.55 0.00", "Ga -2.95 -2.58 -1.21 0.00", "Ga -0.24 2.92 1.58 0.40"]}, "spin_on_all_atoms_by_element": {"HSE06": {"As": 0.3, "Ga": 0.61, "O": 0.08, "Si": 0.01}, "DD-PBE0": {"As": 0.32, "Ga": 0.58, "O": 0.08, "Si": 0.01}, "r²SCAN": {"As": 0.31, "Ga": 0.6, "O": 0.08, "Si": 0.01}, "PBEsol": {"As": 0.34, "Ga": 0.57, "O": 0.08, "Si": 0.01}, "PBEsol on the mesh": {"As": 0.34, "Ga": 0.57, "O": 0.08, "Si": 0.01}}, "isotopes": {"¹⁷O": {"I": "5/2", "γ/2π_MHz/T": -5.774, "Q_barn": -0.0256, "natural_abundance_percent": 0.038, "tests_on_radicals": {"with s-like spin": {"all_electron_a_in_HSE06_MHz": -275, "VASP's_error_percent": {"HSE06": 3, "r²SCAN": 15, "PBEsol": 6}}, "with pure p spin": {"all_electron_a_in_HSE06_MHz": -58.8, "VASP's_error_percent": {"HSE06": 5, "r²SCAN": 69, "PBEsol": 19}}, "VASP's_error_in_b_in_HSE06_percent": 2}}, "²⁹Si": {"I": "1/2", "γ/2π_MHz/T": -8.465, "natural_abundance_percent": 4.6832, "tests_on_radicals": {"with s-like spin": {"all_electron_a_in_HSE06_MHz": -416, "VASP's_error_percent": {"HSE06": 1, "r²SCAN": -5, "PBEsol": 2}}, "with pure p spin": {"all_electron_a_in_HSE06_MHz": -145, "VASP's_error_percent": {"HSE06": 3, "r²SCAN": -15, "PBEsol": 8}}, "VASP's_error_in_b_in_HSE06_percent": -1}}, "⁶⁹Ga": {"I": "3/2", "γ/2π_MHz/T": 10.248, "Q_barn": 0.171, "natural_abundance_percent": 60.108, "tests_on_radicals": {"with s-like spin": {"all_electron_a_in_HSE06_MHz": 1783, "VASP's_error_percent": {"HSE06": 1, "r²SCAN": -4, "PBEsol": 1}}, "with pure p spin": {"all_electron_a_in_HSE06_MHz": -310, "VASP's_error_percent": {"HSE06": 6, "r²SCAN": 39, "PBEsol": 2}}, "VASP's_error_in_b_in_HSE06_percent": 3}}, "⁷⁵As": {"I": "3/2", "γ/2π_MHz/T": 7.315, "Q_barn": 0.314, "natural_abundance_percent": 100.0, "tests_on_radicals": {"with s-like spin": {"all_electron_a_in_HSE06_MHz": 1127, "VASP's_error_percent": {"HSE06": 2, "r²SCAN": -3, "PBEsol": 3}}, "with pure p spin": {"all_electron_a_in_HSE06_MHz": -25.0, "VASP's_error_percent": {"HSE06": 43, "r²SCAN": 218, "PBEsol": -30}}, "VASP's_error_in_b_in_HSE06_percent": 1}}}, "about_the_shells": "No symmetry was imposed on the runs. The approximate point group has those of the crystal's operations that keep the nearby atoms within 0.07 Å (0.2 Å in a flexible network, if its bonds match), and the main spins and their couplings within 15%, in HSE06 or on a mesh if one was run. Spins and tensors are averaged over it, since the supercell and its k-point often have less symmetry than the defect. Where they split like nuclei by more than that, the group found is too low. A shell is the nuclei of one element that lie about as far from the defect's middle and whose principal values match within about 5% of the largest, by symmetry or by chance. Its values are their mean, and its place, neighbours and axis are those of one of them. Only the defect's own atoms, those with the most spin and the most strongly coupled are given, and none that lies nearly as close to the defect's image in the next cell. The values are for one frozen structure, whose spin can be gathered on fewer atoms than ESR finds. A real centre that hops or tunnels between like distortions shows their average, and one on another of the host's sites may differ.", "approximate_point_group": "C1", "shells": [{"nucleus": "¹⁷O", "count": 1, "role": "the defect's own", "place_Å": "1.55 1.19 -0.18", "from_the_nearest_atom_with_the_most_spin_Å": 3.05, "neighbours": "3 Ga at 1.98 to 2.04 Å", "spin_on_each_atom": {"HSE06": 0.083, "DD-PBE0": 0.081, "r²SCAN": 0.083, "PBEsol": 0.08, "PBEsol on the mesh": 0.082}, "spin_in_its_sphere_in_HSE06": {"s": 0.013, "p": 0.028}, "isotropic_a_MHz": {"HSE06": -121, "DD-PBE0": -126, "r²SCAN": -120, "PBEsol": -130, "PBEsol on the mesh": -129}, "core's_part_of_a_in_HSE06_MHz": 2.44, "axial_b_MHz": {"HSE06": -6.22, "DD-PBE0": -5.82, "r²SCAN": -6.66, "PBEsol": -5.17, "PBEsol on the mesh": -5.65}, "principal_values_in_HSE06_MHz": [-134, -115, -115], "axis_of_b_in_HSE06": "-0.55 0.64 0.53", "quadrupole_coupling_eQVzz/h_MHz": {"HSE06": 7.05, "DD-PBE0": 6.64, "r²SCAN": 6.78, "PBEsol": 6.27, "PBEsol on the mesh": 6.25}, "η_in_HSE06": 0.13}, {"nucleus": "²⁹Si", "count": 1, "role": "the defect's own", "caution": "Some of these results are doubtful; see the notes after them.", "place_Å": "-1.55 -1.19 0.18", "from_the_nearest_atom_with_the_most_spin_Å": 4.53, "neighbours": "4 Ga at 2.37 to 2.42 Å", "spin_on_each_atom": {"HSE06": 0.008, "DD-PBE0": 0.01, "r²SCAN": 0.009, "PBEsol": 0.011, "PBEsol on the mesh": 0.01}, "spin_in_its_sphere_in_HSE06": {"p": 0.003}, "isotropic_a_MHz": {"HSE06": -3.37, "DD-PBE0": -4.4, "r²SCAN": -3.86, "PBEsol": -5.5, "PBEsol on the mesh": -2.67}, "axial_b_MHz": {"HSE06": -0.94, "DD-PBE0": -1.07, "r²SCAN": -0.99, "PBEsol": -1.13, "PBEsol on the mesh": -1.11}, "principal_values_in_HSE06_MHz": [-5.26, -2.46, -2.39], "axis_of_b_in_HSE06": "0.60 0.58 -0.55", "notes_on_the_results": {"caution": ["Between the one k-point and the mesh, PBEsol differs by over a third in this shell's largest hyperfine coupling, so every method is rough there."]}}, {"nucleus": "⁶⁹Ga", "count": 1, "role": "the one with the most spin in HSE06", "place_Å": "-0.24 2.92 1.58", "neighbours": "3 As at 2.46 to 2.47 Å", "spin_on_each_atom": {"HSE06": 0.4, "DD-PBE0": 0.349, "r²SCAN": 0.387, "PBEsol": 0.303, "PBEsol on the mesh": 0.303}, "spin_in_its_sphere_in_HSE06": {"s": 0.116, "p": 0.191, "d": -0.002}, "isotropic_a_MHz": {"HSE06": 1823, "DD-PBE0": 1545, "r²SCAN": 1759, "PBEsol": 1292, "PBEsol on the mesh": 1281}, "axial_b_MHz": {"HSE06": 77.1, "DD-PBE0": 68.2, "r²SCAN": 77.6, "PBEsol": 59.0, "PBEsol on the mesh": 59.1}, "principal_values_in_HSE06_MHz": [1977, 1746, 1746], "axis_of_b_in_HSE06": "0.59 -0.58 -0.56"}, {"nucleus": "⁶⁹Ga", "count": 1, "place_Å": "-0.26 5.80 4.43", "from_the_nearest_atom_with_the_most_spin_Å": 4.05, "neighbours": "4 As at 2.45 to 2.46 Å", "spin_on_each_atom": {"HSE06": 0.027, "DD-PBE0": 0.026, "r²SCAN": 0.027, "PBEsol": 0.025, "PBEsol on the mesh": 0.024}, "spin_in_its_sphere_in_HSE06": {"s": 0.009, "p": 0.011, "d": 0.003}, "isotropic_a_MHz": {"HSE06": 144, "DD-PBE0": 144, "r²SCAN": 145, "PBEsol": 139, "PBEsol on the mesh": 122}, "axial_b_MHz": {"HSE06": 5.95, "DD-PBE0": 5.46, "r²SCAN": 6.3, "PBEsol": 4.84, "PBEsol on the mesh": 4.68}, "principal_values_in_HSE06_MHz": [156, 139, 137], "axis_of_b_in_HSE06": "0.80 -0.46 -0.39"}, {"nucleus": "⁶⁹Ga", "count": 1, "place_Å": "-3.09 2.97 4.43", "from_the_nearest_atom_with_the_most_spin_Å": 4.03, "neighbours": "4 As at 2.44 to 2.46 Å", "spin_on_each_atom": {"HSE06": 0.026, "DD-PBE0": 0.025, "r²SCAN": 0.026, "PBEsol": 0.024, "PBEsol on the mesh": 0.023}, "spin_in_its_sphere_in_HSE06": {"s": 0.009, "p": 0.011, "d": 0.003}, "isotropic_a_MHz": {"HSE06": 142, "DD-PBE0": 141, "r²SCAN": 143, "PBEsol": 134}, "axial_b_MHz": {"HSE06": 5.74, "DD-PBE0": 5.22, "r²SCAN": 6.06, "PBEsol": 4.57, "PBEsol on the mesh": 4.52}, "principal_values_in_HSE06_MHz": [153, 137, 135], "axis_of_b_in_HSE06": "-0.45 0.81 0.39"}, {"nucleus": "⁷⁵As", "count": 1, "place_Å": "1.14 4.38 3.01", "from_the_nearest_atom_with_the_most_spin_Å": 2.47, "neighbours": "4 Ga at 2.44 to 2.47 Å", "spin_on_each_atom": {"HSE06": 0.054, "DD-PBE0": 0.051, "r²SCAN": 0.053, "PBEsol": 0.047, "PBEsol on the mesh": 0.048}, "spin_in_its_sphere_in_HSE06": {"s": 0.005, "p": 0.019, "d": 0.002}, "isotropic_a_MHz": {"HSE06": 105, "DD-PBE0": 91.7, "r²SCAN": 108, "PBEsol": 79.9, "PBEsol on the mesh": 66.6}, "axial_b_MHz": {"HSE06": 14.8, "DD-PBE0": 13.8, "r²SCAN": 14.9, "PBEsol": 12.2, "PBEsol on the mesh": 12.9}, "principal_values_in_HSE06_MHz": [134, 92.2, 87.5], "axis_of_b_in_HSE06": "0.49 0.59 0.64", "quadrupole_coupling_eQVzz/h_MHz": {"HSE06": -15.7, "DD-PBE0": -17.0, "r²SCAN": -16.6, "PBEsol": -18.3, "PBEsol on the mesh": -14.5}, "η_in_HSE06": 0.93}, {"nucleus": "⁶⁹Ga", "count": 1, "place_Å": "-3.09 5.80 1.59", "from_the_nearest_atom_with_the_most_spin_Å": 4.05, "neighbours": "4 As at 2.45 to 2.46 Å", "spin_on_each_atom": {"HSE06": 0.025, "DD-PBE0": 0.024, "r²SCAN": 0.025, "PBEsol": 0.022, "PBEsol on the mesh": 0.024}, "spin_in_its_sphere_in_HSE06": {"s": 0.008, "p": 0.011, "d": 0.003}, "isotropic_a_MHz": {"PBEsol": 88.8}, "axial_b_MHz": {"HSE06": 5.74, "DD-PBE0": 5.26, "r²SCAN": 6.06, "PBEsol": 4.67, "PBEsol on the mesh": 4.64}, "principal_values_in_HSE06_MHz": [130, 114, 112], "axis_of_b_in_HSE06": "-0.46 0.46 0.76"}, {"nucleus": "⁷⁵As", "count": 1, "place_Å": "-1.70 1.56 3.02", "from_the_nearest_atom_with_the_most_spin_Å": 2.46, "neighbours": "4 Ga at 2.44 to 2.46 Å", "spin_on_each_atom": {"HSE06": 0.055, "DD-PBE0": 0.052, "r²SCAN": 0.054, "PBEsol": 0.047, "PBEsol on the mesh": 0.048}, "spin_in_its_sphere_in_HSE06": {"s": 0.004, "p": 0.02, "d": 0.002}, "isotropic_a_MHz": {"HSE06": 95.5, "DD-PBE0": 82.5, "r²SCAN": 98.7, "PBEsol": 71.2, "PBEsol on the mesh": 59.3}, "axial_b_MHz": {"HSE06": 15.6, "DD-PBE0": 14.6, "r²SCAN": 15.7, "PBEsol": 12.8, "PBEsol on the mesh": 13.5}, "principal_values_in_HSE06_MHz": [127, 82.3, 77.6], "axis_of_b_in_HSE06": "-0.60 -0.48 0.64", "quadrupole_coupling_eQVzz/h_MHz": {"HSE06": -29.0, "DD-PBE0": -30.6, "r²SCAN": -29.1, "PBEsol": -31.8, "PBEsol on the mesh": -25.6}, "η_in_HSE06": 0.71}], "agreement_between_methods": {"about": "Each is against HSE06. The overlap is 1 − Σ|s − s′|/Σ(|s| + |s′|) over all atoms, and is 1 where their spins are the same. The counts and the mean are over the shells above that have a principal value of 5 MHz or more in HSE06, and the mean is of the changes' sizes, in the principal value whose axis lies nearest to that of HSE06's largest.", "DD-PBE0": {"overlap_of_the_atoms'_spins": 0.93, "shells_with_the_same_sign_of_a": "8 of 8", "same_strongest_shell": true, "mean_change_in_the_largest_principal_value_percent": 10}, "r²SCAN": {"overlap_of_the_atoms'_spins": 0.97, "shells_with_the_same_sign_of_a": "8 of 8", "same_strongest_shell": true, "mean_change_in_the_largest_principal_value_percent": 3}, "PBEsol": {"overlap_of_the_atoms'_spins": 0.87, "shells_with_the_same_sign_of_a": "8 of 8", "same_strongest_shell": true, "mean_change_in_the_largest_principal_value_percent": 20}}, "host_crystal": {"space_group": "F-43m", "primitive_cell_Å": ["2.8340 -2.8341 0.0000", "-2.8340 0.0000 -2.8340", "2.8340 2.8341 0.0000"], "supercell_matrix": [[3, 6, 3], [3, 0, 3], [3, 0, -3]], "nearest_image_Å": 17}, "run_times": ["a rough start in PBEsol or PBEsol+U, an HSE06 relaxation, and the couplings in HSE06 and then in the three other methods, and in PBEsol on a mesh, in VASP (216 atoms): 14,541 s on 32 vCPUs (Intel Xeon)."]}